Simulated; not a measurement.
{"formula": "Sc6SbAs3S2", "space_group": "C2/m", "property": "plasma frequency and Fermi velocity", "method": {"name": "r²SCAN", "program": "The DFT code and BoltzTraP2 26.3.1", "known_error": "In our tests on 28 metals, its plasma frequencies missed the measured ones by 13% in the median and were mostly too high, most of all in the magnets Fe and FeSn, at 1.7 and 2.6 times the measured."}, "notes": ["BoltzTraP2 interpolated the bands from 614 irreducible k-points. The sums over the Fermi surface are at 300 K, without spin–orbit coupling. The plasma frequency is Drude's, unscreened. All electrons are taken to have one mean free path λ, which isn't calculated. Correlations that make electrons heavier are left out."], "structure": {"cell": {"a": 16.829, "b": 3.863, "c": 7.754, "beta": 103.28}, "sites": [["Sc", "4i", 0.1677, 0, 0.5849], ["Sc", "4i", 0.1736, 0, 0.0867], ["Sc", "4i", 0.4979, 0, 0.7336], ["Sb", "2a", 0, 0, 0], ["As", "2c", 0, 0, 0.5], ["As", "4i", 0.3351, 0, 0.1689], ["S", "4i", 0.3304, 0, 0.662]], "relaxed_in": "r²SCAN", "starting_structure": "a calculated one from the Alexandria database"}, "values": {"plasma_frequency_eV": 3.89, "rms_fermi_velocity_1e5_m_per_s": 6.22, "resistivity_times_mean_free_path_1e-16_ohm_m2": 20.9, "lowest_plasma_frequency_eV": 3.76, "highest_plasma_frequency_eV": 4.01, "resistivity_times_mean_free_path_along_best_axis_1e-16_ohm_m2": 20.0, "resistivity_times_mean_free_path_along_worst_axis_1e-16_ohm_m2": 22.2}, "ground_state": {"method": "r²SCAN", "program": "dft", "energy_above_hull_meV_per_atom": 38, "magnetic_order": "none"}, "notes_on_the_results": {"notes": ["The plasma frequency is 4.01 eV at 15° from the normal to the bc plane, 3.90 along b and 3.76 at 15° from c, with a root mean square of 3.89. On their own k-mesh, these sums have 0.31 states per eV and atom at the Fermi level.", "The resistivity times λ is 20.0 × 10⁻¹⁶ Ω m² along b, 20.7 at 20° from [101] and 22.2 at 22° from [10−1], with a harmonic mean of 20.9."]}, "run_times": {"this_property": ["r²SCAN single point with band energies, 5 runs (12 atoms, 200 k-points): from 13 s (bands at 86 k-points) to 30 s (bands at 614 k-points) on 16 vCPUs (AMD EPYC), summing to 97 s.", "BoltzTraP2, band interpolation and Boltzmann transport, 3 runs (12 atoms, 5 bands): from 4 s (86 irreducible k-points) to 5 s (614 irreducible k-points) on 4 vCPUs (AMD EPYC), summing to 13 s.", "Together these used 27 vCPU-minutes."]}}